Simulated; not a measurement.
{"title": "H₂ breaking the Si–Si dimer bond of (*Si)₂(*SiH)SiH, on Si(100)-(2×1), with one H on each dimer atom", "sort": "cleavage of a dimer bond", "process": "chemical etching, by neutral molecules or atoms in a vacuum, with no ions, light or solvent", "equation": "(*Si)₂(*SiH)SiH + H₂(g) → (*Si)₂SiH₂ + *SiH₂", "notation": "A star marks an atom that is bound to the rest of the solid, a dot a dangling bond, and (g) one molecule or atom in the gas.", "surface": "Si(100)-(2×1), with one H on each dimer atom.", "molecules": ["H₂, hydrogen"], "series": [{"series": "A molecule breaks one of a surface atom's bonds (the proton's relay: none; the surface: Si(100)-(2×1), with one H on each dimer atom; the site: 1; the bond: to *SiH (a dimer bond); the atom's end groups: H; the atom's bonds to the solid: 3)", "what_changes": "the etchant", "here": "H₂"}, {"series": "A molecule breaks one of a surface atom's bonds (the etchant: H₂; the proton's relay: none; the surface: Si(100)-(2×1), with one H on each dimer atom; the site: 1; the atom's end groups: H; the atom's bonds to the solid: 3; the kind of bond: one to the solid)", "what_changes": "the bond", "here": "to *SiH (a dimer bond)"}, {"series": "A molecule breaks one of a surface atom's bonds (the etchant: H₂; the proton's relay: none; the atom's end groups: H; the atom's bonds to the solid: 3; the kind of bond: one to the solid)", "what_changes": "the surface and its site, and where an atom has unlike bonds the one that breaks", "here": "Si(100)-(2×1), with one H on each dimer atom; site 1; (*Si)₂(*SiH)SiH; bond to *SiH (a dimer bond)"}], "method": {"slab": "The slab was cut from the bulk crystal, with 7 atomic layers and an H-capped back. The lowest 2 layers and their H are held. For this record DFT relaxed all but the 32 held atoms of the slab's 80 (Si₅₆H₂₄), in a periodic cell of 10.87 by 10.87 Å at 90° (1.18 nm²) that is 27.5 Å high.", "dft": "Plane-wave PAW DFT, with a cutoff of 510 eV (around which the plane waves fade out), a 2×2 mesh of k-points shifted from Γ by 0.5 and 0.5 of a step, Gaussian smearing of 0.01 eV and a dipole correction. Each gas is one molecule in a box, at the same cutoff. Structures were converged on r²SCAN+rVV10's own forces, to 0.03 eV/Å unless a doubt says otherwise, by our optimiser, in which a learned potential only chooses the next point. Each energy is then a single point with a search for lower electronic states, magnetic ones included. The values in HSE06-D3(BJ), rev-vdW-DF2, RPBE and ωB97M-V are such single points on r²SCAN+rVV10's structures, and not those methods' own minima or saddles. RPBE has no dispersion term, so can put a state that dispersion binds, as it does a large adsorbed molecule, far too high.", "search": "Paths were searched with the potential PET-MAD (PET-MAD-S 1.6, learned from r²SCAN without spin), with D3(BJ) added. From 1 choice of reacting atoms it relaxed 101 poses with the bonds half made, tried to climb from 8 of them to saddles, and drove the bonds from 10 other starts, and found 13 paths, repeats included. 5 of the lowest paths were then tried in DFT. The record gives one that runs downhill from the gas if there is one, and otherwise the lowest, preferring those without side reactions. Each saddle has a negative curvature in DFT, and was followed down on both sides. A lower path, or another reaction altogether, may exist. Any barrier between the gas and the path's start wasn't searched for in DFT. Beside those counts, a second search from 29 new starts, with another learned potential, offered DFT no further path. The lowest product was also sought by a second search, from new starts.", "clusters": "A value “on a cluster” is the slab's in ωB97M-V, plus the named method's less ωB97M-V's on H16Si9, which is cut from each structure around the reacting atoms, with H on its 12 cut bonds. A gas is its own cluster. Those runs are the DFT code's, all-electron and scalar-relativistic, with the functionals in x2c-TZVPPall with added diffuse functions, and with no counterpoise correction. CCSD(T) is on restricted Hartree–Fock orbitals, with a frozen core and frozen natural orbitals, in x2c-TZVPPall, and MP2 adds the step to x2c-QZVPPall with diffuse functions, without extrapolating. Whatever the cluster leaves out, such as most of a molecule's binding by dispersion, stays the hybrid's. As a test of the cut, the change from r²SCAN+rVV10 to ωB97M-V in the barrier differs by 0.04 eV between cluster and slab, or 2% of that value.", "zero_point_terms": "They are harmonic, from the vibrations of 10 atoms at and around the reacting bonds, with all the others held.", "warnings": "The optimiser's points go through the program's interface for dynamics, which can warn of a trajectory's energy whenever the search jumps to an unrelated structure. A real change of electronic state at a given structure shows against its single point, and is then listed as a doubt."}, "known_errors": ["Where 17 saddles from the same search were set against experiments, mostly for small molecules on silicon and metals, r²SCAN+rVV10's energy from the gas was off by 0.38 eV on average (70% of their mean size), and too low in 16. Against seven measured activation energies of eliminations from silanes, halodisilanes and germanes in the gas, r²SCAN+rVV10 with zero-point terms was off by 0.18 eV on average (8%), and missed our mark on the changes between like reactions (0.28 eV off, or about 100% of their mean size). On those molecules ωB97M-V (7%) and CCSD(T) (5%) met our marks. The highest step of one atom's removal didn't predict the measured activation energies of eight whole etches of Si and SiO₂, and missed our mark. Three of those, all by halogens or their atoms, had a stage for which no path to a stable product was found, and the other five were off by 0.8 eV on average (about 80%).", "In a random 44 steps with a whole barrier, a harder search from another seed moved that by a mean 0.04 eV (3%), and lowered no highest saddle by over 0.05 eV, but in two it found only a barrier 0.3 or 0.5 eV (5 or 48%) higher. Of eight with a partial or stray path, it lowered one by 1.05 eV (75% of those barriers' mean). Of 11 with no barrier, it gave a saddle in one. ", "Energies are electronic ones, extrapolated to no smearing, with no zero-point, thermal or entropy terms and no spin–orbit coupling. They hold for this slab and coverage, and the slab's size wasn't varied for this case."], "doubts": ["This is the flat monohydride, whereas a wafer that was last cleaned in HF is rougher and richer in H."], "reacting_bonds": {"mechanism_searched": "The reacting Si atom gains H, and the Si atom from which it parts gains H.", "site_and_mechanism": "directly", "bonds_to_form": ["Si49–H81", "Si52–H82"], "bonds_to_break": ["H81–H82", "Si49–Si52"]}, "outcome": "One saddle was found on the path.", "values": [{"quantity": "barrier", "definition": "The energy of the saddle less that of the path's start.", "eV": {"r²SCAN+rVV10": 2.53, "CCSD(T) on a cluster": 2.79, "HSE06-D3(BJ)": 2.48, "rev-vdW-DF2": 2.46, "RPBE": 2.59, "ωB97M-V": 2.7}, "agreement": "The slab's 4 methods with dispersion span 0.24 eV, or 9% of r²SCAN+rVV10's value.", "zero_point_term_to_add_eV": {"r²SCAN+rVV10": 0.0}}, {"quantity": "saddle's energy from the gas", "definition": "The energy of the saddle less that of the reactants apart. It's negative where the saddle lies below the gas's level.", "eV": {"r²SCAN+rVV10": 2.5, "CCSD(T) on a cluster": 2.73, "HSE06-D3(BJ)": 2.42, "rev-vdW-DF2": 2.41, "RPBE": 2.63, "ωB97M-V": 2.64}, "agreement": "The slab's 4 methods with dispersion agree on the sign, and span 0.23 eV, or 9% of r²SCAN+rVV10's value. RPBE, without dispersion, has the same sign as r²SCAN+rVV10.", "zero_point_term_to_add_eV": {"r²SCAN+rVV10": 0.05}}, {"quantity": "reverse barrier", "definition": "The energy of the saddle less that of the path's end.", "eV": {"r²SCAN+rVV10": 2.71, "CCSD(T) on a cluster": 3.01, "HSE06-D3(BJ)": 2.65, "rev-vdW-DF2": 2.58, "RPBE": 2.54, "ωB97M-V": 2.98}, "agreement": "The slab's 4 methods with dispersion span 0.40 eV, or 15% of r²SCAN+rVV10's value.", "zero_point_term_to_add_eV": {"r²SCAN+rVV10": -0.1}}, {"quantity": "largest rise", "definition": "Each method's own largest rise from one state to a later one, between the reactants and the products, among the states that it calculated. In r²SCAN+rVV10 it's from the path's start to the saddle.", "eV": {"r²SCAN+rVV10": 2.53, "CCSD(T) on a cluster": 2.79, "HSE06-D3(BJ)": 2.48, "rev-vdW-DF2": 2.46, "RPBE": 2.63, "ωB97M-V": 2.7}, "agreement": "The slab's 4 methods with dispersion span 0.24 eV, or 9% of r²SCAN+rVV10's value.", "zero_point_term_to_add_eV": {"r²SCAN+rVV10": 0.0}}, {"quantity": "adsorption energy", "definition": "The energy of the path's start less that of the reactants apart. It's negative where the gas binds, before it reacts. Only places near the reacting sites were searched.", "eV": {"r²SCAN+rVV10": -0.03, "CCSD(T) on a cluster": -0.05, "HSE06-D3(BJ)": -0.06, "rev-vdW-DF2": -0.04, "RPBE": 0.04, "ωB97M-V": -0.06}, "agreement": "The slab's 4 methods with dispersion agree on the sign, and span 0.03 eV.", "zero_point_term_to_add_eV": {"r²SCAN+rVV10": 0.04}}, {"quantity": "reaction energy", "definition": "The energy of the path's end less that of the reactants apart. It's negative where the step releases energy. The product is the minimum in which this path ends, and may not be the lowest.", "eV": {"r²SCAN+rVV10": -0.21, "CCSD(T) on a cluster": -0.28, "HSE06-D3(BJ)": -0.23, "rev-vdW-DF2": -0.17, "RPBE": 0.09, "ωB97M-V": -0.33}, "agreement": "The slab's 4 methods with dispersion agree on the sign, and span 0.16 eV, or 76% of r²SCAN+rVV10's value. RPBE, without dispersion, has the opposite sign to r²SCAN+rVV10.", "zero_point_term_to_add_eV": {"r²SCAN+rVV10": 0.14}}], "rate_constants": {"about": "log₁₀ of rates in s⁻¹ over one saddle at one site, by harmonic transition-state theory. Each takes its method's energies, and r²SCAN+rVV10's quantum vibrations of the atoms that the zero-point terms cover, with those under 50 cm⁻¹ raised to that. The spread is that of the methods with dispersion. It isn't the whole error, since tunnelling, other paths, anharmonic motion and the other atoms' entropy are left out. None is given where a barrier is too low for the theory, or from a molecule that the method binds by under 3kT. They haven't been checked against measurements, and aren't rates of growth or etching.", "tables": [{"of": "From the gas over the saddle. It's for a free site and an ideal gas at 1 Torr, and holds while adsorbed molecules mostly desorb again. None is given where they would mostly fill the site.", "rates": [{"celsius": 25, "log10_per_second": {"r²SCAN+rVV10": -37.9, "CCSD(T) on a cluster": -41.8, "HSE06-D3(BJ)": -36.4, "rev-vdW-DF2": -36.4, "RPBE": -40.0, "ωB97M-V": -40.2}, "spread_in_decades": 5.4}, {"celsius": 250, "log10_per_second": {"r²SCAN+rVV10": -19.6, "CCSD(T) on a cluster": -21.8, "HSE06-D3(BJ)": -18.8, "rev-vdW-DF2": -18.7, "RPBE": -20.8, "ωB97M-V": -20.9}, "spread_in_decades": 3.1}, {"celsius": 600, "log10_per_second": {"r²SCAN+rVV10": -9.8, "CCSD(T) on a cluster": -11.2, "HSE06-D3(BJ)": -9.3, "rev-vdW-DF2": -9.3, "RPBE": -10.6, "ωB97M-V": -10.6}, "spread_in_decades": 1.9}]}, {"of": "Backwards from the path's end over the saddle.", "rates": [{"celsius": 25, "log10_per_second": {"r²SCAN+rVV10": -31.3, "CCSD(T) on a cluster": -36.4, "HSE06-D3(BJ)": -30.2, "rev-vdW-DF2": -29.2, "RPBE": -28.5, "ωB97M-V": -35.8}, "spread_in_decades": 7.2}, {"celsius": 250, "log10_per_second": {"r²SCAN+rVV10": -12.1, "CCSD(T) on a cluster": -15.0, "HSE06-D3(BJ)": -11.5, "rev-vdW-DF2": -10.9, "RPBE": -10.5, "ωB97M-V": -14.7}, "spread_in_decades": 4.1}, {"celsius": 600, "log10_per_second": {"r²SCAN+rVV10": -1.9, "CCSD(T) on a cluster": -3.6, "HSE06-D3(BJ)": -1.5, "rev-vdW-DF2": -1.1, "RPBE": -0.9, "ωB97M-V": -3.4}, "spread_in_decades": 2.5}]}]}, "notes": ["A separate search over sites and conformers found no product of this equation alone that lies more than 0.05 eV below this path's."], "states": {"about": "All of these are r²SCAN+rVV10's, unless a key names another method. An atom's number is its place in the cell, and a bonded neighbour is any atom within about 1.3 times the sum of the covalent radii, which at a saddle can be a mere contact. Energies count from the surface before the step, with any arriving gas far away. An imaginary wavenumber is from DFT's curvature along a direction that the optimiser's model gave, so its size is a lower limit. Stiff vibrations are the harmonic ones above 1300 cm⁻¹, of the atoms around the reacting bonds alone. Bader's charges are left out where their basins were doubtful, and on a slab with covalent bonds between like atoms, where their signs can mislead. Löwdin's are on another scale, and are too positive by the electrons that their orbitals miss, as their mean shows. A slab's gap and edges are those of the whole thin slab at its k-points, surface states and underside included, so they aren't the material's own. Those points omit Γ, so they can overstate even the slab's gap, and serve only to compare states. Where a molecule has no bound empty level, its LUMO is a state of its box. The dipole is the whole cell's, and is positive where its positive end is on top.", "in_order": [{"state": "the surface before the step", "is": "a minimum", "lengths_Å": {"Si49–Si52": 2.41}, "stiff_vibrations_per_cm": [2155, 2162], "bonded_neighbours_Å": {"Si49": "H73 1.49, Si41 2.36, Si48 2.36, Si52 2.41", "Si52": "H76 1.49, Si43 2.36, Si44 2.36, Si49 2.41"}, "loewdin_charges_e": {"Si49": 0.15, "Si52": 0.15, "mean of all atoms": 0.04}, "gap_eV": {"r²SCAN+rVV10": 1.69, "HSE06-D3(BJ)": 2.12}, "band_edges_from_the_vacuum_eV": {"r²SCAN+rVV10": {"highest_filled": -5.24, "lowest_empty": -3.56}, "HSE06-D3(BJ)": {"highest_filled": -5.49, "lowest_empty": -3.37}}, "dipole_e_Å": 0.04}, {"state": "the arriving gas", "is": "a molecule of H₂", "lengths_Å": {"H81–H82": 0.74}, "stiff_vibrations_per_cm": [4432], "bonded_neighbours_Å": {"H81": "H82 0.74", "H82": "H81 0.74"}, "loewdin_charges_e": {"H81": 0.04, "H82": 0.04, "mean of all atoms": 0.04}, "homo_lumo_gap_eV": {"r²SCAN+rVV10": 10.91, "HSE06-D3(BJ)": 11.49}}, {"state": "the path's start", "is": "a minimum", "energy_eV": -0.03, "lengths_Å": {"Si49–H81": 3.83, "Si52–H82": 3.47, "H81–H82": 0.74, "Si49–Si52": 2.41}, "stiff_vibrations_per_cm": [2156, 2164, 4401], "bonded_neighbours_Å": {"Si49": "H73 1.49, Si41 2.36, Si48 2.36, Si52 2.41", "Si52": "H76 1.49, Si44 2.36, Si43 2.36, Si49 2.41", "H81": "H82 0.74", "H82": "H81 0.74"}, "loewdin_charges_e": {"Si49": 0.15, "Si52": 0.15, "H81": 0.04, "H82": 0.02, "mean of all atoms": 0.04}, "gap_eV": {"r²SCAN+rVV10": 1.69, "HSE06-D3(BJ)": 2.12}, "dipole_e_Å": 0.05}, {"state": "the saddle", "is": "a saddle", "energy_eV": 2.5, "lengths_Å": {"Si49–H81": 1.79, "Si52–H82": 2.25, "H81–H82": 0.87, "Si49–Si52": 3.15}, "angles_deg": {"H82–H81–Si49": 74, "Si52–Si49–H81": 73, "H81–H82–Si52": 180, "Si49–Si52–H82": 33}, "imaginary_wavenumber_per_cm": 997, "stiff_vibrations_per_cm": [1413, 2022, 2073, 2448], "bonded_neighbours_Å": {"Si49": "H73 1.51, H82 1.76, H81 1.79, Si48 2.33, Si41 2.33", "Si52": "H76 1.51, Si43 2.34, Si44 2.34", "H81": "H82 0.87, Si49 1.79", "H82": "H81 0.87, Si49 1.76"}, "loewdin_charges_e": {"Si49": 0.43, "Si52": -0.14, "H81": 0.06, "H82": 0.13, "mean of all atoms": 0.04}, "gap_eV": {"r²SCAN+rVV10": 1.47, "HSE06-D3(BJ)": 1.87}, "dipole_e_Å": 0.16}, {"state": "the path's end", "is": "a minimum", "energy_eV": -0.21, "lengths_Å": {"Si49–H81": 1.49, "Si52–H82": 1.49, "H81–H82": 2.2, "Si49–Si52": 4.11}, "stiff_vibrations_per_cm": [2161, 2164, 2193, 2212], "bonded_neighbours_Å": {"Si49": "H81 1.49, H73 1.49, Si41 2.35, Si48 2.35", "Si52": "H82 1.49, H76 1.49, Si44 2.35, Si43 2.35", "H81": "Si49 1.49", "H82": "Si52 1.49"}, "loewdin_charges_e": {"Si49": 0.27, "Si52": 0.27, "H81": -0.06, "H82": -0.06, "mean of all atoms": 0.04}, "gap_eV": {"r²SCAN+rVV10": 1.74, "HSE06-D3(BJ)": 2.17}, "dipole_e_Å": 0.04}]}, "structures": {"about": "Positions in Å of the reacting groups and the atoms that hold them, with the vacuum along +z. The minima and saddles are r²SCAN+rVV10's. The slab is periodic in its plane, so two bonded atoms may be printed a cell apart.", "the path's start": "Si41 4.15 6.72 13.72; Si43 4.00 1.44 13.73; Si44 6.72 4.15 13.72; Si48 1.44 4.00 13.73; Si49 3.23 4.93 14.95; Si52 4.93 3.23 14.94; H73 2.85 5.32 16.34; H76 5.32 2.85 16.34; H81 2.49 2.91 18.11; H82 3.04 2.55 17.78", "the saddle": "Si41 4.20 6.77 13.68; Si43 4.05 1.45 13.76; Si44 6.70 4.11 13.76; Si48 1.38 3.96 13.68; Si49 2.71 5.44 14.89; Si52 4.94 3.22 15.02; H73 1.76 6.40 15.58; H76 5.54 2.61 16.26; H81 3.03 5.11 16.62; H82 3.57 4.58 16.17", "the path's end": "Si41 4.12 6.76 13.73; Si43 4.03 1.39 13.73; Si44 6.76 4.12 13.73; Si48 1.39 4.03 13.73; Si49 2.61 5.54 15.06; Si52 5.52 2.63 15.06; H73 1.63 6.52 15.62; H76 6.48 1.67 15.67; H81 3.27 4.88 16.22; H82 4.83 3.32 16.19"}, "run_times": ["search for the step's paths with the learned potential PET-MAD and D3(BJ) (82 atoms): 870 s on 16 vCPUs (Intel Xeon).", "starts for a second search with the learned potential PET-MAD and D3(BJ) (82 atoms): 189 s on 8 vCPUs (Intel Xeon).", "searches for saddles and their ends with a learned potential, and not DFT (82 atoms): 23 s on one shared H100.", "r²SCAN+rVV10 relaxation, with the learned potential PET-MAD choosing the steps, 7 runs (80 to 82 atoms): 22 to 40 s each on 16 vCPUs (AMD EPYC).", "r²SCAN+rVV10 single point, with a search for lower electronic states, 10 runs (80 to 82 atoms): 42 to 171 s each on 16 vCPUs (AMD EPYC, Intel Xeon).", "r²SCAN+rVV10 relaxation of a molecule in the DFT code, with the learned potential PET-MAD choosing the steps (2 atoms): 10 s on 8 vCPUs (AMD EPYC).", "r²SCAN+rVV10 single point of a molecule in the DFT code, with a search for lower electronic states (2 atoms): 17 s on 8 vCPUs (AMD EPYC).", "r²SCAN+rVV10 search for saddles and their ends in the DFT code, with the learned potential PET-MAD choosing the steps (82 atoms): 550 s on 16 vCPUs (AMD EPYC).", "search for the lowest product with the learned potential PET-MAD and D3(BJ) (82 atoms): 166 s on 16 vCPUs (Intel Xeon).", "first guesses at the step's saddles with the learned potential PET-MAD and D3(BJ) (82 atoms): 140 s on 16 vCPUs (Intel Xeon).", "relaxations with a learned potential, and not DFT (82 atoms): 33 s on one shared H100.", "checks of the proposed structures with the learned potential PET-MAD and D3(BJ) (82 atoms): 17 s on 8 vCPUs (AMD EPYC).", "rev-vdW-DF2 single point of a molecule in the DFT code, with a search for lower electronic states (2 atoms): 13 s on 8 vCPUs (AMD EPYC).", "RPBE single point of a molecule in the DFT code, with a search for lower electronic states (2 atoms): 7 s on 8 vCPUs (AMD EPYC).", "HSE06-D3(BJ) single point of a molecule in the DFT code, with a search for lower electronic states (2 atoms): 13 s on 8 vCPUs (AMD EPYC).", "ωB97M-V single point of a molecule in the DFT code, with a search for lower electronic states (2 atoms): 34 s on 8 vCPUs (AMD EPYC).", "rev-vdW-DF2 single point, with a search for lower electronic states (80 atoms): 30 s on 16 vCPUs (AMD EPYC).", "RPBE single point, with a search for lower electronic states (80 atoms): 33 s on 16 vCPUs (AMD EPYC).", "HSE06-D3(BJ) single point, with a search for lower electronic states (80 atoms): 14 s on one H200.", "ωB97M-V single point, with a search for lower electronic states (80 atoms): 29 s on one H200.", "rev-vdW-DF2 single points on 3 structures in the DFT code, with a search for lower electronic states (82 atoms): 107 s on 16 vCPUs (AMD EPYC).", "RPBE single points on 3 structures in the DFT code, with a search for lower electronic states (82 atoms): 70 s on 16 vCPUs (AMD EPYC).", "HSE06-D3(BJ) single points on 3 structures in the DFT code, with a search for lower electronic states (82 atoms): 45 s on one H200.", "ωB97M-V single points on 3 structures in the DFT code, with a search for lower electronic states (82 atoms): 107 s on one H200.", "r²SCAN+rVV10 force constants by finite differences in the DFT code, 4 runs (80 to 82 atoms): 226 to 362 s each on 16 vCPUs (AMD EPYC).", "r²SCAN+rVV10 force constants by finite differences in the DFT code (2 atoms): 27 s on 8 vCPUs (AMD EPYC).", "single points of a molecule or a capped cluster in HSE06-D3(BJ), ωB97M-V, r²SCAN+rVV10, in a triple-zeta basis, in the DFT code, 5 runs (2 to 25 atoms): 4 to 24 s each on 8 vCPUs (AMD EPYC).", "CCSD(T) of a molecule or a capped cluster in a triple-zeta basis, with MP2 in a quadruple-zeta one, in the DFT code, 4 runs (23 to 25 atoms): 66 to 92 s each on 32 vCPUs (AMD EPYC).", "CCSD(T) of a molecule or a capped cluster in a triple-zeta basis, with MP2 in a quadruple-zeta one, in the DFT code (2 atoms): 4 s on 8 vCPUs (AMD EPYC)."]}